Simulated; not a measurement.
{"material": "P2₁/c As₂Se₃(010) on P4₂/ncm AuBr(001)", "family": "junctions of semiconductors and insulators", "design": {"substrate": "AuBr", "film": "As2Se3", "fit": 1}, "method": "One abrupt interface between two stoichiometric slabs in vacuum, at 0 K, with the film strained to the substrate. Indices are on the axes of each space group's standard setting. Each crystal was relaxed beforehand in r²SCAN+rVV10 in VASP. The learned potential PET-MAD ranked its faces and endings, and with D3 chose the arrangement, and but for magnetic metals and some other magnets set the film's thinning and inner displacements and each slab's far face, which DFT holds as they are. r²SCAN+rVV10 in our DFT code (PAW, 480 eV, dipole correction) relaxed up to 6 Å on each side of the interface, and the same atoms of each slab alone, for up to three pairs of endings. The values are those of the pair with the highest work of separation less the cost of its two cuts, which is the potential's less what the bare slabs gain in DFT. Band edges are those of the unstrained bulk crystals in HSE06, plus any spin–orbit shift from r²SCAN in VASP, lined up by the atoms' potentials in each slab's middle, and followed to the interface along any field there.", "check_against_measurements": {"summary": "The valence offsets were compared with published measurements on 103 pairs, whatever face was measured, and the conduction offsets on 40, many of them derived from measured gaps. They were 0.91 and 0.93 eV off (root mean square). Half of the valence offsets were within 0.38 eV, but 19 missed by over 1 eV, and the worst by 3.9 eV. Sorted afterwards, those with a face that is said to be made neutral by a partly filled plane, or with a warning of a field, did no better than predicting no change, and those with a gap of over 6 eV were about 1.2 eV off. The work and the dipole are unchecked. About a fifth of the library was added after this comparison: most of its magnets, ordered alloys and semimetals, every crystal of over 24 atoms, and those with Pr, Nd or a noble gas.", "properties": {"valence offset": {"bar": "missed, with a mean error in a change of 0.92 eV, against a bar of 0.35 and 1.76 for predicting no change", "least_change_taken_as_resolved": "0.95 eV"}, "conduction offset": {"bar": "missed, with a mean error in a change of 0.70 eV, against a bar of 0.35 and 1.42 for predicting no change", "least_change_taken_as_resolved": "0.95 eV"}}}, "warnings": ["Nothing tests how far the two crystals would react in time, or whether this interface could be grown. Other faces, endings or oxygen contents can give very different values."], "caution": "Some of these results are doubtful; see the notes after them.", "substrate": {"formula": "AuBr", "space_group": "P4_2/ncm", "lattice_lengths_A": [4.184, 4.184, 12.564], "face": "(001)", "cells_in_the_ending": 1, "outer_planes_before_relaxing": "Br, Au₂ at 2.0 Å", "on_the_relaxed_bare_face": "each element's outermost atom lies at a depth of 0.0 Å for Br and 2.0 Å for Au", "hse06_gap_eV": 2.5, "r2scan_rvv10_gap_without_spin_orbit_coupling_eV": 1.82, "spin_orbit_coupling_included": true, "bare_ionisation_energy_eV": 5.8, "bare_electron_affinity_eV": 3.3}, "film": {"formula": "As2Se3", "space_group": "P2_1/c", "lattice_lengths_A": [4.306, 9.982, 12.828], "face": "(010)", "cells_in_the_ending": 1, "outer_planes_before_relaxing": "Se₂, As₂Se at 1.0 Å, As₂Se at 2.2 Å, Se₂ at 3.0 Å", "on_the_relaxed_bare_face": "each element's outermost atom lies at a depth of 0.0 Å for Se and 0.9 Å for As", "note": "The lattice lengths are the unstrained crystal's, and the bare levels the strained film's.", "hse06_gap_eV": 1.96, "r2scan_rvv10_gap_without_spin_orbit_coupling_eV": 1.47, "spin_orbit_coupling_included": true, "bare_ionisation_energy_eV": 5.69, "bare_electron_affinity_eV": 3.72}, "fit": "1 cell of As₂Se₃(010) on 3 of AuBr(001), with [100] along [100], in 52.5 Å² and 86 atoms; the film is strained by +3.6% and −2.9% in the plane and −0.3% along its normal", "values": {"valence_offset_eV": 0.15, "conduction_offset_eV": -0.39, "work_of_separation_J_per_m2": 0.24, "shortest_distance_across_A": 3.5, "interface_dipole_eV": 0.04, "alignment": "straddling (type I), with the lower conduction edge in As₂Se₃ and the higher valence edge in As₂Se₃"}, "standard_errors": {}, "definitions": {"valence_offset_eV": "The film's valence edge less the substrate's.", "conduction_offset_eV": "The film's conduction edge less the substrate's.", "work_of_separation_J_per_m2": "The energy to part the interface into two relaxed slabs, with the film still strained.", "shortest_distance_across_A": "The shortest distance between an atom of the substrate and one of the film.", "interface_dipole_eV": "How far joining raises the film's levels against the substrate's, from where a common vacuum level puts them."}, "search": ["the learned potential PET-MAD, with D3's dispersion, relaxed 32 placings, and has a work of separation of 0.25 J/m² for this one", "AuBr ends, before relaxing and in one cell of its face, in Br, Au₂ at 2.0 Å", "As₂Se₃ ends, before relaxing and in one cell of its face, in Se₂, As₂Se at 1.0 Å, As₂Se at 2.2 Å, Se₂ at 3.0 Å"], "other_endings": [], "bonding": "shortest distance across 3.50 Å (As–Br, the film's atom first); contacts within 1.17 times their covalent radii and 0.7 Å of both atoms' shortest: none", "structure": {"cell_A": [[4.184, 0.0, 0.0], [0.0, 12.551, 0.0], [0.0, 0.0, 56.0]], "symbols": "Br Au Au Br Br Au Au Br Br Au Au Br Br Au Au Br Br Au Au Br Br Au Au Br Br Au Au Br Br Au Au Br Br Au Au Br Se Se As As Se Se As As Se Se Se Se As As Se Se As As Se Se Se Se As As Se Se As As Se Se Se Se As As Se Se As As Se Se Se Se As As Se Se As As Se Se", "substrate_atoms": 36, "positions_from_the_learned_potential_A": [[0.0, 2.09, 6.93], [1.05, 1.04, 8.92], [3.14, 3.13, 8.92], [2.09, 12.54, 10.9], [0.0, 2.09, 13.21], [3.14, 1.05, 15.19], [1.05, 3.14, 15.19], [2.09, 0.0, 17.18], [4.18, 2.09, 19.43], [1.06, 1.05, 21.41], [3.14, 3.14, 21.42], [2.14, 0.06, 23.41], [0.0, 6.27, 6.93], [1.05, 5.22, 8.92], [3.14, 7.31, 8.92], [2.09, 4.18, 10.9], [0.0, 6.28, 13.21], [3.14, 5.23, 15.19], [1.05, 7.32, 15.19], [2.09, 4.18, 17.18], [4.16, 6.29, 19.5], [1.05, 5.23, 21.46], [3.14, 7.33, 21.5], [2.1, 4.15, 23.44], [0.0, 10.46, 6.93], [1.05, 9.41, 8.92], [3.14, 11.5, 8.92], [2.09, 8.36, 10.9], [0.0, 10.46, 13.21], [3.14, 9.41, 15.19], [1.05, 11.5, 15.19], [2.09, 8.37, 17.18], [0.02, 10.43, 19.47], [1.06, 9.41, 21.48], [3.16, 11.51, 21.43], [2.1, 8.39, 23.49], [2.22, 4.69, 49.07], [2.25, 11.58, 48.93], [3.75, 6.39, 48.2], [3.78, 9.88, 48.08], [0.29, 1.84, 48.05], [2.37, 8.12, 47.09], [1.68, 3.59, 47.01], [1.66, 0.15, 46.9], [0.15, 5.29, 46.16], [0.15, 10.97, 46.0], [4.07, 2.06, 44.13], [4.08, 7.73, 43.86], [2.56, 0.33, 43.24], [2.53, 9.41, 43.03], [1.83, 4.93, 43.03], [3.92, 11.21, 42.04], [0.44, 3.15, 42.03], [0.47, 6.6, 41.82], [1.98, 1.46, 41.2], [1.98, 8.33, 40.93], [2.16, 4.64, 39.15], [2.16, 11.51, 38.88], [3.67, 6.37, 38.26], [3.71, 9.82, 38.06], [0.22, 1.77, 38.06], [2.31, 8.04, 37.05], [1.61, 3.55, 37.05], [1.57, 0.09, 36.85], [0.07, 5.23, 36.23], [0.06, 10.92, 35.96], [4.07, 2.06, 34.17], [4.08, 7.73, 33.91], [2.56, 0.33, 33.29], [2.53, 9.41, 33.08], [1.83, 4.93, 33.08], [3.92, 11.21, 32.08], [0.44, 3.15, 32.07], [0.47, 6.6, 31.87], [1.98, 1.46, 31.25], [1.98, 8.33, 30.98], [2.29, 4.68, 29.12], [2.27, 11.57, 28.97], [3.81, 6.42, 28.25], [3.83, 9.88, 28.13], [0.31, 1.84, 28.0], [2.43, 8.11, 27.12], [1.73, 3.61, 27.03], [1.71, 0.1, 26.9], [0.2, 5.33, 26.19], [0.17, 10.94, 26.05]], "relaxed_positions_A": [[0.0, 2.09, 6.93], [1.05, 1.04, 8.92], [3.14, 3.13, 8.92], [2.09, 12.54, 10.9], [0.0, 2.09, 13.21], [3.14, 1.05, 15.19], [1.05, 3.14, 15.19], [2.09, 0.0, 17.18], [4.18, 2.09, 19.43], [1.07, 1.05, 21.41], [3.14, 3.14, 21.41], [2.15, 0.07, 23.41], [0.0, 6.27, 6.93], [1.05, 5.22, 8.92], [3.14, 7.31, 8.92], [2.09, 4.18, 10.9], [0.0, 6.28, 13.21], [3.14, 5.23, 15.19], [1.05, 7.32, 15.19], [2.09, 4.18, 17.18], [4.16, 6.29, 19.5], [1.05, 5.23, 21.46], [3.13, 7.34, 21.5], [2.12, 4.17, 23.43], [0.0, 10.46, 6.93], [1.05, 9.41, 8.92], [3.14, 11.5, 8.92], [2.09, 8.36, 10.9], [0.0, 10.46, 13.21], [3.14, 9.41, 15.19], [1.05, 11.5, 15.19], [2.09, 8.37, 17.18], [0.03, 10.43, 19.48], [1.06, 9.41, 21.49], [3.16, 11.51, 21.44], [2.1, 8.38, 23.49], [2.3, 4.76, 49.04], [2.33, 11.65, 48.9], [3.84, 6.45, 48.17], [3.86, 9.94, 48.05], [0.38, 1.9, 48.02], [2.45, 8.19, 47.06], [1.77, 3.66, 46.98], [1.74, 0.22, 46.87], [0.23, 5.36, 46.13], [0.23, 11.04, 45.97], [4.16, 2.13, 44.1], [4.16, 7.8, 43.83], [2.64, 0.4, 43.21], [2.61, 9.48, 43.0], [1.91, 5.0, 43.0], [4.0, 11.27, 42.01], [0.52, 3.21, 42.0], [0.55, 6.67, 41.79], [2.07, 1.52, 41.17], [2.06, 8.4, 40.9], [2.24, 4.71, 39.12], [2.24, 11.57, 38.85], [3.75, 6.43, 38.23], [3.79, 9.89, 38.03], [0.3, 1.83, 38.03], [2.4, 8.11, 37.02], [1.7, 3.61, 37.02], [1.66, 0.16, 36.82], [0.15, 5.3, 36.19], [0.15, 10.98, 35.93], [4.16, 2.13, 34.14], [4.16, 7.8, 33.88], [2.64, 0.4, 33.26], [2.61, 9.48, 33.05], [1.91, 5.0, 33.05], [4.0, 11.27, 32.05], [0.52, 3.21, 32.04], [0.55, 6.67, 31.84], [2.07, 1.52, 31.22], [2.06, 8.4, 30.95], [2.29, 4.65, 29.11], [2.26, 11.57, 28.94], [3.79, 6.41, 28.26], [3.8, 9.87, 28.14], [0.32, 1.84, 28.02], [2.43, 8.1, 27.1], [1.71, 3.6, 27.01], [1.68, 0.09, 26.88], [0.2, 5.35, 26.2], [0.16, 10.91, 26.03]], "largest_force_eV_per_A": 0.015}, "notes_on_the_results": {"warnings": ["The calculated cell of AuBr differs in shape from its measured one by over 5%, so the fit and the strains may not be the real crystal's."]}, "run_times": ["structure search with the learned potential PET-MAD and D3 (86 atoms): 190 s on 16 vCPUs (AMD EPYC).", "r²SCAN+rVV10 potentials and edges of a bulk crystal in our DFT code, 2 runs (8 to 20 atoms): 5 to 7 s each on 16 vCPUs (AMD EPYC).", "HSE06 band edges of a bulk crystal in our DFT code, 2 runs (8 to 20 atoms): 9 to 35 s each on 16 vCPUs (AMD EPYC).", "r²SCAN+rVV10 relaxation of a slab in our DFT code, 3 runs (36 to 86 atoms): 33 to 176 s each on 16 vCPUs (AMD EPYC).", "r²SCAN+rVV10 single point of a slab in our DFT code, 3 runs (36 to 86 atoms): 65 to 270 s each on 16 vCPUs (Intel Xeon)."]}